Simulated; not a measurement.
{"formula": "V4Cr3Al", "space_group": "P4/mmm", "property": "magnetic ground state among collinear orders", "method": {"name": "r²SCAN", "program": "dft", "known_error": "On metals of V to Ni other than oxides and halides in our tests, it told rightly whether a magnet has a net moment or is an antiferromagnet in 82 of 96, made strong magnets' net moments 14% too large on average, and gave moments to 13 of 22 that have no magnetic order. Its competing phases and elements may have used any of our builds. Put on one zero, their energies agreed within 0.13 meV per atom in nine of ten, but about one magnetic run in fifty ended in another state."}, "notes": ["The moments are spins alone, and a site's is that within a sphere whose radius is about 0.4 of its atom's shortest bond.", "A label such as Cr1 counts that element's sites, in the structure's order.", "Moments that are too large can reverse the polarisation's sign, as they do in iron.", "r²SCAN puts the magnetic metals Cr, Fe and Co too low in energy beside many of their compounds, so one that has been made can seem unstable, most of all where that element is among its competing phases.", "In our tests r²SCAN made most magnetic metals' net moments too large, a few by over half. A weak moment can be several times too large, and even a large one may not be real."], "caution": "Some of these results are doubtful; see the notes after them.", "values": {"magnetic_order": "ferrimagnetic", "kind_of_order_is_decided_in_this_method": true, "net_moment_μB_per_formula_unit": 0.43, "magnetisation_T": 0.048, "site_moments_μB": {"V": -0.9, "Cr1": 1.54, "Cr2": 1.59, "Cr3": 1.18}, "spin_polarisation_at_fermi_level_percent": -51, "list_of_orders": [{"order": "the ground state's order (spins opposed in all of the Cr1–V pairs at 2.52 Å)", "energy_meV_per_magnetic_atom": 0}, {"order": "no moments", "energy_meV_per_magnetic_atom": 28}]}, "structure": {"cell": {"a": 4.195, "c": 5.926}, "sites": [["V", "4i", 0, 0.5, 0.2369], ["Cr", "1a", 0, 0, 0], ["Cr", "1b", 0, 0, 0.5], ["Cr", "1c", 0.5, 0.5, 0], ["Al", "1d", 0.5, 0.5, 0.5]], "relaxed_in": "r²SCAN", "starting_structure": "a calculated one from the Alexandria database"}, "ground_state": {"method": "r²SCAN", "program": "dft", "energy_above_hull_meV_per_atom": 96}, "notes_on_the_results": {"notes": ["By their coarse meshes of k-points, the list's energies can be several meV off.", "The polarisation is averaged over about 0.1 eV, and is negative since it favours the minority spin.", "Spins are opposed in all of the Cr1–V pairs at 2.52 Å and in all of the Cr3–V pairs at 2.52 Å.", "This is the lowest state found from 41 collinear starts. The list's distances and energies, per V or Cr atom, are from rougher runs with fewer k-points, on the structure relaxed from parallel spins. Some spins of a parallel start turned over by themselves, so there is no relaxed parallel state to compare with."]}}